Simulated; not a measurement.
{"formula": "LaAlO3", "space_group": "R-3c", "property": "core-level binding energy in X-ray photoemission", "of": {"line": "O 1s"}, "method": {"name": "HSE06 without the valence electrons' spin–orbit coupling, with a core electron taken out of one atom in a supercell of 80 atoms, and the valence electrons relaxed (ΔSCF)", "program": "dft", "known_error": "In our tests without moments, this calculation in HSE06 missed 25 measured lines of B to Ti by 0.45 eV on average, mostly on the low side."}, "notes": ["The hole leaves the supercell charged. The DFT code adds 0.49 eV for its periodic images, with the electrons' permittivity of 4.4 that it gives in r²SCAN.", "Counted from the valence band's top, an energy tells as much of that top as of the atom's charge, and a spectrum that is counted from the Fermi level would lie higher.", "The energies are the calculation's own, with no measured line to set their scale. In the supercell, the DFT code's search for a lower state of the electrons was off. Satellites, vibrations and surfaces are left out.", "The remaining notes are on the crystal's structure and ground state.", "The gap in r²SCAN is typically 20 to 30% too narrow, by our tests."], "values": {"binding_energy_from_the_valence_band_top_eV": 526.64, "counted_from": "the valence band's top"}, "structure": {"cell": {"a": 5.368, "c": 13.11}, "sites": [["La", "6a", 0, 0, 0.25], ["Al", "6b", 0, 0, 0], ["O", "18e", 0.4704, 0, 0.25]], "relaxed_in": "r²SCAN", "starting_structure": "a measured one from the Crystallography Open Database"}, "ground_state": {"method": "r²SCAN", "program": "dft", "energy_above_hull_meV_per_atom": 0, "magnetic_order": "none"}, "notes_on_the_results": {"notes": ["The same calculation in plain r²SCAN gives 528.04 eV. Part of that difference is the core's own, and alike in all of the element's crystals."]}, "run_times": {"this_property": ["HSE06 single point (10 atoms, 72 k-points): 8 s on 16 vCPUs (AMD EPYC).", "r²SCAN DFPT permittivity and Born charges with their ground state (10 atoms, 108 k-points, 108-point k-mesh for the density and further k-points of its own for the field's response): 36 s on 4 vCPUs (Intel Xeon).", "pydefect, image-charge correction: 2 s on 4 vCPUs (AMD EPYC).", "HSE06 ΔSCF core-level binding energy from a ground state and a spin-polarised core-hole run (80 atoms, 9 k-points): 21 min on 32 vCPUs (AMD EPYC).", "r²SCAN single point (10 atoms, 72 k-points): 4 s on 4 vCPUs (AMD EPYC).", "r²SCAN ΔSCF core-level binding energy from a ground state and a spin-polarised core-hole run (80 atoms, 9 k-points): 53 s on 16 vCPUs (AMD EPYC).", "Together these used 11 vCPU-hours."]}}